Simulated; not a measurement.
{"material": "amorphous Lu₀.₅Zr₀.₅O₁.₅N₀.₁₇ on Ge", "family": "amorphous insulators on silicon, germanium and other cubic channels", "design": {"channel": "Ge", "host": "Zr", "guest": "Lu", "share": 0.5, "nitrogen": 0.1}, "what": "one periodic stack of amorphous Lu₀.₅Zr₀.₅O₁.₅N₀.₁₇ and Ge(001), with two interfaces", "formula": "Lu23Zr23Ge88N9O83", "method": "A stack is periodic, with two abrupt interfaces on Ge(001), and has no native oxide, interlayer, hydrogen or fixed charge. The insulator has just enough extra anions to take the electrons of the faces' cut bonds. The insulator was melted and quenched between the faces by the learned potential PET-MAD, with every mass set to 25 u, under restraints that keep the channel whole, its back bonds free of anions, the anions apart and the film unpolarised. Then r²SCAN relaxed it for up to about eight steps at one k-point, with the channel's inner planes held, and lined up the two sides by the potentials at their atoms. The insulator's edges are medians over 6 cells of the glass alone, which PET-MAD quenched and r²SCAN relaxed. They are from PBE0 with 1/ε∞ of exact exchange, in one snapshot of PET-MAD's zero-point and 300 K vibrations. The channel's edges are HSE06's at r²SCAN's lattice, with the valence edge raised as spin–orbit coupling raises r²SCAN's. The code is our DFT code, but for the channel's lattice and spin–orbit shift and the glass's ε∞, which are VASP's.", "check_against_measurements": {"summary": "This method failed its check, against internal photoemission from one group on 12 channels and photoemission from seven groups on silicon. Between channels, a change in the insulator's conduction edge over the channel's valence edge was 0.68 eV off (root mean square), where 0.5 was allowed and predicting no change gives 0.70. A change of insulator was 0.69 eV off for electrons, against 0.64, and 0.87 for holes, against 0.92. Without silica, both were about twice as far off as predicting no change. Against internal photoemission, the conduction edges of insulators other than silica lay 0.5 eV too low on silicon, on average, and 0.5 eV too high on germanium. Barriers for holes were 0.7 eV too high on average, and Al₂O₃'s and HfO₂'s on silicon 0.9 to 2.3 eV too high. Nine of the alloy channels weren't compared, SiGe among them. The channel's gap, which the barrier for electrons subtracts, is unchecked, as are the density, the permittivity and the bonds.", "properties": {}}, "caveats": ["The potential feels no long-range field, and it sets where the ions near the interface end up, and so the interface's dipole. Melting eight pairs again in r²SCAN moved their mean barriers by up to 0.7 eV, and the standard errors leave that out.", "A stack has a gap if r²SCAN gives it over 0.3 eV at its one k-point. The others are averaged in, and the mean is unsound if they are the majority.", "By our own rule, a cell is partly crystallised if its cations' strongest Bragg peak is over half a perfect crystal's. Glassy ones have 0.15 to 0.4 of it, and some lie between.", "The hybrid's gaps of these glasses can miss those of real films by about 2 eV either way. Silica's is 9.9 eV against a measured 8.9 (Afanas'ev and Stesmans, 2000)."], "this_stack": {"electron_barrier_ev": 2.871, "hole_barrier_ev": 1.333, "r2scan_gap_at_one_k_point_ev": 0.248}, "mean_of_all_stacks": {"electron_barrier_ev": 2.178, "hole_barrier_ev": 2.026, "percent_with_a_gap": 70.0}, "partly_crystallised": false, "strongest_bragg_peak_of_the_cations": 0.455, "mean_atom_of_the_channel_faces": {"bonds_to_insulator_anions": 1.812, "bonds_to_insulator_cations": 0.062, "bonds_along_the_face": 0.25, "share_with_under_four_bonds": 0.062}, "largest_force_left_ev_angstrom": 0.299, "quench_ps": 13.8, "structure_from_learned_potential": {"lattice_angstrom": [[11.361, 0.0, 0.0], [0.0, 11.361, 0.0], [0.0, 0.0, 30.867]], "sites_fractional": [["Ge", 0.9905, 0.979, 0.4565], ["Ge", 0.2856, 0.2673, 0.4619], ["Ge", 0.9651, 0.4541, 0.463], ["Ge", 0.2584, 0.7381, 0.4548], ["Ge", 0.461, 0.9631, 0.464], ["Ge", 0.8006, 0.2927, 0.4596], ["Ge", 0.4888, 0.4714, 0.4559], ["Ge", 0.7799, 0.7613, 0.4599], ["Ge", 0.1273, 0.3697, 0.4181], ["Ge", 0.3737, 0.1157, 0.4147], ["Ge", 0.1273, 0.8655, 0.4118], ["Ge", 0.3798, 0.6111, 0.4102], ["Ge", 0.6349, 0.3659, 0.4134], ["Ge", 0.8768, 0.1269, 0.4153], ["Ge", 0.6231, 0.8706, 0.4189], ["Ge", 0.8839, 0.6146, 0.4151], ["Ge", 0.004, 0.2482, 0.3691], ["Ge", 0.2469, 0.9984, 0.3679], ["Ge", 0.9995, 0.7449, 0.3677], ["Ge", 0.244, 0.4955, 0.3682], ["Ge", 0.5022, 0.2432, 0.3692], ["Ge", 0.7457, 0.0003, 0.3708], ["Ge", 0.5026, 0.7481, 0.3691], ["Ge", 0.7494, 0.5007, 0.3683], ["Ge", 0.125, 0.125, 0.3221], ["Ge", 0.375, 0.375, 0.3221], ["Ge", 0.125, 0.625, 0.3221], ["Ge", 0.375, 0.875, 0.3221], ["Ge", 0.625, 0.125, 0.3221], ["Ge", 0.875, 0.375, 0.3221], ["Ge", 0.625, 0.625, 0.3221], ["Ge", 0.875, 0.875, 0.3221], ["Ge", 0.0, 0.0, 0.276], ["Ge", 0.25, 0.25, 0.276], ["Ge", 0.0, 0.5, 0.276], ["Ge", 0.25, 0.75, 0.276], ["Ge", 0.5, 0.0, 0.276], ["Ge", 0.75, 0.25, 0.276], ["Ge", 0.5, 0.5, 0.276], ["Ge", 0.75, 0.75, 0.276], ["Ge", 0.125, 0.375, 0.23], ["Ge", 0.375, 0.125, 0.23], ["Ge", 0.125, 0.875, 0.23], ["Ge", 0.375, 0.625, 0.23], ["Ge", 0.625, 0.375, 0.23], ["Ge", 0.875, 0.125, 0.23], ["Ge", 0.625, 0.875, 0.23], ["Ge", 0.875, 0.625, 0.23], ["Ge", 0.0, 0.25, 0.184], ["Ge", 0.25, 0.0, 0.184], ["Ge", 0.0, 0.75, 0.184], ["Ge", 0.25, 0.5, 0.184], ["Ge", 0.5, 0.25, 0.184], ["Ge", 0.75, 0.0, 0.184], ["Ge", 0.5, 0.75, 0.184], ["Ge", 0.75, 0.5, 0.184], ["Ge", 0.125, 0.125, 0.138], ["Ge", 0.375, 0.375, 0.138], ["Ge", 0.125, 0.625, 0.138], ["Ge", 0.375, 0.875, 0.138], ["Ge", 0.625, 0.125, 0.138], ["Ge", 0.875, 0.375, 0.138], ["Ge", 0.625, 0.625, 0.138], ["Ge", 0.875, 0.875, 0.138], ["Ge", 0.0003, 0.0022, 0.0933], ["Ge", 0.2483, 0.2642, 0.0891], ["Ge", 0.9961, 0.5073, 0.0897], ["Ge", 0.2536, 0.7497, 0.0883], ["Ge", 0.4972, 0.0011, 0.0911], ["Ge", 0.7496, 0.2563, 0.092], ["Ge", 0.4929, 0.5022, 0.0886], ["Ge", 0.7458, 0.7563, 0.0939], ["Ge", 0.1251, 0.3998, 0.0388], ["Ge", 0.3851, 0.1402, 0.046], ["Ge", 0.1275, 0.8884, 0.046], ["Ge", 0.3613, 0.6166, 0.0361], ["Ge", 0.6362, 0.3867, 0.0436], ["Ge", 0.8804, 0.1322, 0.0494], ["Ge", 0.6201, 0.8708, 0.0457], ["Ge", 0.8689, 0.6402, 0.0465], ["Ge", 0.0058, 0.2483, 0.9995], ["Ge", 0.2331, 0.0438, 0.0029], ["Ge", 0.9769, 0.7883, 0.0015], ["Ge", 0.1567, 0.5542, 0.9687], ["Ge", 0.553, 0.2202, 0.0004], ["Ge", 0.7633, 0.9942, 0.0063], ["Ge", 0.5347, 0.7136, 0.9967], ["Ge", 0.7067, 0.5659, 0.0005], ["Zr", 0.8766, 0.4553, 0.9183], ["Lu", 0.1238, 0.1759, 0.7132], ["O", 0.53, 0.0483, 0.6927], ["O", 0.2636, 0.4507, 0.5728], ["N", 0.7121, 0.7585, 0.8249], ["O", 0.813, 0.1423, 0.6204], ["Lu", 0.8514, 0.2685, 0.5738], ["Zr", 0.5615, 0.6862, 0.7961], ["O", 0.1351, 0.52, 0.755], ["O", 0.7069, 0.9005, 0.8946], ["O", 0.0786, 0.7037, 0.963], ["O", 0.0739, 0.022, 0.7638], ["O", 0.111, 0.0643, 0.6558], ["O", 0.7069, 0.9226, 0.5731], ["Zr", 0.6553, 0.182, 0.9083], ["O", 0.8028, 0.5619, 0.8677], ["Lu", 0.6237, 0.0915, 0.6324], ["Zr", 0.4322, 0.9094, 0.9168], ["O", 0.7675, 0.3318, 0.8893], ["O", 0.6946, 0.9885, 0.7715], ["O", 0.4753, 0.0486, 0.8048], ["Lu", 0.895, 0.2062, 0.8592], ["Zr", 0.8966, 0.5648, 0.6139], ["O", 0.9145, 0.0135, 0.8334], ["N", 0.5262, 0.7537, 0.9387], ["O", 0.7085, 0.1256, 0.8465], ["O", 0.4856, 0.9596, 0.6089], ["O", 0.9966, 0.3866, 0.8562], ["O", 0.5071, 0.7164, 0.5759], ["O", 0.744, 0.4543, 0.5869], ["O", 0.1302, 0.2898, 0.7701], ["N", 0.1216, 0.1514, 0.9777], ["O", 0.0564, 0.4825, 0.9304], ["O", 0.2614, 0.5406, 0.9227], ["Lu", 0.3532, 0.8848, 0.8111], ["O", 0.9238, 0.612, 0.6733], ["Lu", 0.3767, 0.5842, 0.6082], ["O", 0.503, 0.4658, 0.5725], ["O", 0.6556, 0.0988, 0.9787], ["O", 0.239, 0.9599, 0.579], ["Zr", 0.1328, 0.8335, 0.6132], ["O", 0.5137, 0.7701, 0.6701], ["Lu", 0.3972, 0.8723, 0.5572], ["O", 0.9986, 0.9425, 0.5886], ["Zr", 0.5398, 0.4876, 0.7207], ["O", 0.8706, 0.5306, 0.7903], ["O", 0.5782, 0.5631, 0.4862], ["O", 0.1599, 0.3467, 0.6795], ["Lu", 0.6379, 0.5925, 0.5485], ["O", 0.7595, 0.6973, 0.599], ["O", 0.4053, 0.5882, 0.7401], ["O", 0.4886, 0.4931, 0.6557], ["N", 0.0677, 0.9587, 0.9013], ["O", 0.913, 0.3201, 0.962], ["Zr", 0.3571, 0.7434, 0.7018], ["O", 0.1601, 0.8444, 0.8258], ["O", 0.2774, 0.862, 0.6572], ["Lu", 0.2868, 0.3961, 0.7663], ["Lu", 0.8147, 0.586, 0.7279], ["Lu", 0.1878, 0.6563, 0.7981], ["O", 0.8859, 0.8755, 0.4807], ["O", 0.2677, 0.6189, 0.6673], ["Lu", 0.6242, 0.8854, 0.7184], ["O", 0.063, 0.6369, 0.8488], ["O", 0.4787, 0.006, 0.5167], ["Zr", 0.6257, 0.8213, 0.6161], ["Zr", 0.0943, 0.0107, 0.8324], ["O", 0.0827, 0.1714, 0.8639], ["Lu", 0.4559, 0.1522, 0.7435], ["Lu", 0.1021, 0.5269, 0.6857], ["Zr", 0.1453, 0.0999, 0.5541], ["O", 0.2246, 0.791, 0.7455], ["N", 0.0716, 0.5202, 0.6117], ["O", 0.9146, 0.3685, 0.6307], ["Lu", 0.8602, 0.8343, 0.5553], ["N", 0.4003, 0.3621, 0.4837], ["Zr", 0.1841, 0.1013, 0.9161], ["O", 0.9312, 0.4132, 0.721], ["Lu", 0.3174, 0.0437, 0.6466], ["Zr", 0.6968, 0.7146, 0.8947], ["Zr", 0.0497, 0.8572, 0.732], ["Zr", 0.8838, 0.9461, 0.9093], ["Lu", 0.3889, 0.3086, 0.5555], ["O", 0.301, 0.1188, 0.7106], ["N", 0.3118, 0.0043, 0.9535], ["O", 0.893, 0.9319, 0.7194], ["O", 0.5442, 0.2939, 0.8627], ["Zr", 0.1284, 0.5852, 0.5527], ["O", 0.8282, 0.113, 0.9174], ["O", 0.1816, 0.6572, 0.4928], ["O", 0.4558, 0.3415, 0.7314], ["N", 0.7594, 0.5738, 0.9458], ["Zr", 0.6345, 0.9683, 0.834], ["O", 0.5327, 0.2417, 0.5971], ["O", 0.6606, 0.6926, 0.7373], ["Lu", 0.9225, 0.0085, 0.6534], ["O", 0.0403, 0.8241, 0.6679], ["O", 0.4727, 0.8245, 0.7593], ["Zr", 0.9902, 0.3909, 0.784], ["O", 0.7177, 0.9253, 0.6585], ["O", 0.4959, 0.8524, 0.8545], ["O", 0.3539, 0.2444, 0.7977], ["O", 0.8812, 0.2508, 0.7912], ["O", 0.9758, 0.7321, 0.7678], ["O", 0.2671, 0.197, 0.5969], ["O", 0.2819, 0.0351, 0.8577], ["O", 0.0662, 0.034, 0.5008], ["Zr", 0.6016, 0.3889, 0.6239], ["O", 0.5196, 0.0631, 0.8925], ["O", 0.8989, 0.7706, 0.8874], ["Lu", 0.8639, 0.067, 0.7662], ["O", 0.7103, 0.4651, 0.6899], ["O", 0.0307, 0.2252, 0.5694], ["Zr", 0.8923, 0.6802, 0.8266], ["O", 0.2513, 0.4729, 0.8311], ["N", 0.8702, 0.8948, 0.9761], ["O", 0.6619, 0.2591, 0.6675], ["O", 0.9168, 0.162, 0.7047], ["O", 0.2752, 0.2642, 0.8943], ["O", 0.5681, 0.5968, 0.8653], ["Lu", 0.6562, 0.4393, 0.8456], ["Lu", 0.3967, 0.6418, 0.8889], ["Lu", 0.1115, 0.7732, 0.8948], ["O", 0.3683, 0.6872, 0.8215], ["O", 0.248, 0.7147, 0.5786], ["O", 0.3584, 0.8413, 0.4816], ["O", 0.7735, 0.2527, 0.5126], ["O", 0.0013, 0.4847, 0.5176], ["O", 0.5397, 0.2754, 0.9484], ["Lu", 0.1339, 0.3367, 0.6125], ["O", 0.2499, 0.2019, 0.5128], ["O", 0.9998, 0.7071, 0.5747], ["Zr", 0.1679, 0.4048, 0.8803], ["Zr", 0.4067, 0.1828, 0.8524], ["Zr", 0.8319, 0.3046, 0.682], ["O", 0.6086, 0.5065, 0.7838], ["O", 0.3001, 0.7966, 0.9007], ["O", 0.761, 0.7078, 0.5122]]}, "structure_after_r2scan": {"lattice_angstrom": [[11.361, 0.0, 0.0], [0.0, 11.361, 0.0], [0.0, 0.0, 30.867]], "sites_fractional": [["Ge", 0.9878, 0.98, 0.4604], ["Ge", 0.2855, 0.2724, 0.4604], ["Ge", 0.9638, 0.4498, 0.464], ["Ge", 0.2531, 0.7378, 0.4563], ["Ge", 0.4566, 0.9634, 0.4653], ["Ge", 0.799, 0.293, 0.4594], ["Ge", 0.4867, 0.4739, 0.4554], ["Ge", 0.7728, 0.7659, 0.4599], ["Ge", 0.1246, 0.3708, 0.4174], ["Ge", 0.3727, 0.1154, 0.4149], ["Ge", 0.1233, 0.8676, 0.4131], ["Ge", 0.3761, 0.6152, 0.4098], ["Ge", 0.6339, 0.3652, 0.4121], ["Ge", 0.8765, 0.1257, 0.4153], ["Ge", 0.6194, 0.8737, 0.4187], ["Ge", 0.8805, 0.6155, 0.4177], ["Ge", 0.0032, 0.2471, 0.3688], ["Ge", 0.2456, 0.9977, 0.3682], ["Ge", 0.9972, 0.7434, 0.369], ["Ge", 0.2436, 0.4949, 0.3683], ["Ge", 0.5004, 0.2427, 0.3694], ["Ge", 0.7453, 0.0006, 0.3709], ["Ge", 0.5015, 0.7489, 0.3688], ["Ge", 0.7497, 0.5016, 0.3685], ["Ge", 0.125, 0.125, 0.3221], ["Ge", 0.375, 0.375, 0.3221], ["Ge", 0.125, 0.625, 0.3221], ["Ge", 0.375, 0.875, 0.3221], ["Ge", 0.625, 0.125, 0.3221], ["Ge", 0.875, 0.375, 0.3221], ["Ge", 0.625, 0.625, 0.3221], ["Ge", 0.875, 0.875, 0.3221], ["Ge", 0.0, 0.0, 0.276], ["Ge", 0.25, 0.25, 0.276], ["Ge", 0.0, 0.5, 0.276], ["Ge", 0.25, 0.75, 0.276], ["Ge", 0.5, 0.0, 0.276], ["Ge", 0.75, 0.25, 0.276], ["Ge", 0.5, 0.5, 0.276], ["Ge", 0.75, 0.75, 0.276], ["Ge", 0.125, 0.375, 0.23], ["Ge", 0.375, 0.125, 0.23], ["Ge", 0.125, 0.875, 0.23], ["Ge", 0.375, 0.625, 0.23], ["Ge", 0.625, 0.375, 0.23], ["Ge", 0.875, 0.125, 0.23], ["Ge", 0.625, 0.875, 0.23], ["Ge", 0.875, 0.625, 0.23], ["Ge", 0.0, 0.25, 0.184], ["Ge", 0.25, 0.0, 0.184], ["Ge", 0.0, 0.75, 0.184], ["Ge", 0.25, 0.5, 0.184], ["Ge", 0.5, 0.25, 0.184], ["Ge", 0.75, 0.0, 0.184], ["Ge", 0.5, 0.75, 0.184], ["Ge", 0.75, 0.5, 0.184], ["Ge", 0.125, 0.125, 0.138], ["Ge", 0.375, 0.375, 0.138], ["Ge", 0.125, 0.625, 0.138], ["Ge", 0.375, 0.875, 0.138], ["Ge", 0.625, 0.125, 0.138], ["Ge", 0.875, 0.375, 0.138], ["Ge", 0.625, 0.625, 0.138], ["Ge", 0.875, 0.875, 0.138], ["Ge", 0.9995, 0.0021, 0.0931], ["Ge", 0.2483, 0.267, 0.0886], ["Ge", 0.9951, 0.5085, 0.0905], ["Ge", 0.245, 0.7536, 0.0898], ["Ge", 0.4948, 0.0021, 0.0919], ["Ge", 0.7488, 0.2562, 0.0926], ["Ge", 0.4976, 0.4959, 0.0903], ["Ge", 0.7441, 0.7565, 0.094], ["Ge", 0.1161, 0.397, 0.0381], ["Ge", 0.3796, 0.1369, 0.0466], ["Ge", 0.1209, 0.8849, 0.0442], ["Ge", 0.3809, 0.6334, 0.0449], ["Ge", 0.6347, 0.3812, 0.043], ["Ge", 0.8761, 0.131, 0.0496], ["Ge", 0.6148, 0.8705, 0.0466], ["Ge", 0.8651, 0.6366, 0.047], ["Ge", 0.9976, 0.2436, 0.998], ["Ge", 0.2275, 0.0419, 0.0041], ["Ge", 0.9676, 0.7833, 0.001], ["Ge", 0.1444, 0.5453, 0.964], ["Ge", 0.5464, 0.2157, 0.0012], ["Ge", 0.7585, 0.9917, 0.0066], ["Ge", 0.5431, 0.7067, 0.9953], ["Ge", 0.7088, 0.557, 0.0005], ["Zr", 0.8678, 0.454, 0.9149], ["Lu", 0.1041, 0.164, 0.7125], ["O", 0.5029, 0.0569, 0.6869], ["O", 0.2525, 0.4602, 0.5753], ["N", 0.7005, 0.7609, 0.8254], ["O", 0.802, 0.1557, 0.6201], ["Lu", 0.8509, 0.277, 0.5722], ["Zr", 0.5531, 0.6794, 0.7936], ["O", 0.1135, 0.5173, 0.7525], ["O", 0.693, 0.8993, 0.8958], ["O", 0.0646, 0.695, 0.9623], ["O", 0.0631, 0.0247, 0.7657], ["O", 0.0875, 0.0106, 0.6662], ["O", 0.7033, 0.9358, 0.5777], ["Zr", 0.6424, 0.1777, 0.9082], ["O", 0.7921, 0.5603, 0.8662], ["Lu", 0.614, 0.0962, 0.6274], ["Zr", 0.4255, 0.9066, 0.918], ["O", 0.7539, 0.3297, 0.8903], ["O", 0.6845, 0.9917, 0.7717], ["O", 0.4634, 0.0451, 0.8055], ["Lu", 0.8807, 0.2036, 0.86], ["Zr", 0.8793, 0.5646, 0.6144], ["O", 0.9079, 0.0145, 0.8352], ["N", 0.5224, 0.7489, 0.9395], ["O", 0.6973, 0.1172, 0.8481], ["O", 0.4765, 0.9608, 0.6067], ["O", 0.9722, 0.3832, 0.8541], ["O", 0.491, 0.7228, 0.5764], ["O", 0.7339, 0.4557, 0.584], ["O", 0.0988, 0.2747, 0.7698], ["N", 0.1169, 0.1486, 0.9796], ["O", 0.0509, 0.4653, 0.9276], ["O", 0.2566, 0.5405, 0.9235], ["Lu", 0.3393, 0.8777, 0.8115], ["O", 0.8997, 0.6114, 0.6745], ["Lu", 0.3634, 0.591, 0.6093], ["O", 0.4932, 0.4749, 0.5726], ["O", 0.6467, 0.0936, 0.9806], ["O", 0.229, 0.9741, 0.5834], ["Zr", 0.1323, 0.8541, 0.6257], ["O", 0.5138, 0.7758, 0.6714], ["Lu", 0.3767, 0.8729, 0.5577], ["O", 0.9741, 0.9115, 0.6002], ["Zr", 0.522, 0.4753, 0.7186], ["O", 0.8676, 0.5393, 0.7888], ["O", 0.5786, 0.5617, 0.4852], ["O", 0.1483, 0.3445, 0.6847], ["Lu", 0.6264, 0.5981, 0.549], ["O", 0.7376, 0.7001, 0.5997], ["O", 0.4197, 0.6, 0.7412], ["O", 0.4624, 0.4792, 0.6549], ["N", 0.0575, 0.9634, 0.9027], ["O", 0.9032, 0.3166, 0.9623], ["Zr", 0.3584, 0.7518, 0.7054], ["O", 0.1491, 0.8489, 0.829], ["O", 0.2868, 0.8755, 0.6624], ["Lu", 0.2507, 0.3767, 0.759], ["Lu", 0.7893, 0.5716, 0.7268], ["Lu", 0.1688, 0.65, 0.7986], ["O", 0.8803, 0.876, 0.4817], ["O", 0.2743, 0.6263, 0.6706], ["Lu", 0.6246, 0.8814, 0.72], ["O", 0.0494, 0.6392, 0.8512], ["O", 0.4672, 0.0074, 0.518], ["Zr", 0.6103, 0.8268, 0.6164], ["Zr", 0.0885, 0.0154, 0.8334], ["O", 0.0753, 0.1845, 0.8671], ["Lu", 0.4406, 0.1486, 0.7439], ["Lu", 0.0942, 0.5698, 0.6847], ["Zr", 0.1523, 0.116, 0.5546], ["O", 0.2278, 0.7967, 0.7506], ["N", 0.0618, 0.532, 0.6155], ["O", 0.9045, 0.3733, 0.6304], ["Lu", 0.8457, 0.8325, 0.5566], ["N", 0.3953, 0.3694, 0.4832], ["Zr", 0.18, 0.0985, 0.9175], ["O", 0.8844, 0.3974, 0.7238], ["Lu", 0.3365, 0.0506, 0.6491], ["Zr", 0.6884, 0.714, 0.8929], ["Zr", 0.0503, 0.8604, 0.7321], ["Zr", 0.8729, 0.9458, 0.9082], ["Lu", 0.3777, 0.3213, 0.5568], ["O", 0.2838, 0.123, 0.7113], ["N", 0.3083, 0.0051, 0.9553], ["O", 0.8871, 0.9198, 0.7185], ["O", 0.5348, 0.2895, 0.8612], ["Zr", 0.1113, 0.5939, 0.5554], ["O", 0.815, 0.1103, 0.9194], ["O", 0.179, 0.6596, 0.4953], ["O", 0.4328, 0.3363, 0.7322], ["N", 0.7562, 0.5709, 0.9459], ["Zr", 0.6213, 0.9622, 0.8341], ["O", 0.5232, 0.2459, 0.5947], ["O", 0.6623, 0.7035, 0.7392], ["Lu", 0.8881, 0.0044, 0.654], ["O", 0.071, 0.7638, 0.6771], ["O", 0.4702, 0.8264, 0.7611], ["Zr", 0.965, 0.3859, 0.7821], ["O", 0.7034, 0.9365, 0.6603], ["O", 0.4824, 0.8461, 0.8565], ["O", 0.3308, 0.2372, 0.7973], ["O", 0.8576, 0.2443, 0.7929], ["O", 0.9857, 0.7431, 0.773], ["O", 0.2608, 0.2078, 0.5998], ["O", 0.2709, 0.0327, 0.8589], ["O", 0.0568, 0.0321, 0.5067], ["Zr", 0.5901, 0.3935, 0.6232], ["O", 0.5065, 0.0603, 0.8934], ["O", 0.8841, 0.7705, 0.8882], ["Lu", 0.8559, 0.0622, 0.7669], ["O", 0.6841, 0.4693, 0.6813], ["O", 0.0286, 0.2232, 0.5752], ["Zr", 0.8844, 0.6843, 0.8258], ["O", 0.2197, 0.4567, 0.8268], ["N", 0.8626, 0.8918, 0.9762], ["O", 0.6428, 0.2576, 0.6679], ["O", 0.9001, 0.1544, 0.7032], ["O", 0.2725, 0.2571, 0.8952], ["O", 0.5577, 0.5921, 0.8615], ["Lu", 0.6473, 0.4342, 0.843], ["Lu", 0.3881, 0.6411, 0.8883], ["Lu", 0.1036, 0.7767, 0.8951], ["O", 0.3499, 0.6816, 0.8224], ["O", 0.226, 0.7286, 0.5833], ["O", 0.3538, 0.8412, 0.4819], ["O", 0.7702, 0.249, 0.5116], ["O", 0.0045, 0.4668, 0.5183], ["O", 0.5308, 0.2723, 0.9498], ["Lu", 0.1249, 0.349, 0.6179], ["O", 0.2479, 0.2108, 0.5119], ["O", 0.957, 0.678, 0.5658], ["Zr", 0.1483, 0.3779, 0.8753], ["Zr", 0.3962, 0.1791, 0.8508], ["Zr", 0.8142, 0.2949, 0.6782], ["O", 0.6154, 0.5001, 0.7781], ["O", 0.2912, 0.7941, 0.9045], ["O", 0.736, 0.7224, 0.5118]]}, "definitions": "The barrier for holes is the channel's valence edge less the insulator's, and that for electrons is the insulator's conduction edge less the channel's. By our own rule, the glass's valence edge passes over one filled level for every 20 anions, which in oxides usually puts it 0.2 to 0.7 eV under the highest, and with nitrogen can put it further. Its conduction edge passes over up to as many empty levels that are spread over fewer than ten atoms.", "run_times": ["r²SCAN and HSE06 on the channel's crystal in our DFT code (8 atoms): 44 s on 16 vCPUs (Intel Xeon).", "melt, quench and vibrations of the glass with PET-MAD, 6 runs (101 atoms): 2,057 to 2,162 s each on 4 vCPUs (AMD EPYC).", "r²SCAN relaxation of the glass in our DFT code, 6 runs (101 atoms): 250 to 1,208 s each on 16 vCPUs (AMD EPYC, Intel Xeon).", "levels of the glass in our DFT code, once with HSE06 and twice with dielectric-dependent PBE0, 6 runs (101 atoms): 399 to 893 s each on 16 vCPUs (AMD EPYC, Intel Xeon).", "melt and quench of the insulator on the channel with PET-MAD, 10 runs (226 atoms): 784 to 1,295 s each on 16 vCPUs (AMD EPYC, Intel Xeon).", "r²SCAN relaxation of the stack in our DFT code, 10 runs (226 atoms): 299 to 647 s each on 16 vCPUs (AMD EPYC)."]}